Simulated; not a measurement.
{"material": "an amorphous solid of 50.0% C, 50.0% Si by atoms, at 2.86 g/cm³", "nominal_atomic_percent": {"C": 50.0, "Si": 50.0}, "how_its_cells_were_made": "Learned potentials (NEPs) cooled 6 melts of about 100 atoms (starting temperature 3700 to 3900 K) at 32 to 140 K/ps, at the stated density. Of several coolings of each, the amorphous one of lowest energy was annealed by the learned potential PET-MAD. The amorphous ones were 5 from the NEP fitted to PBEsol. VASP, in r²SCAN+rVV10 without spin, then relaxed each glass's atoms at 0 K. Springs hindered gas molecules from forming while it was hot. The density is an input. So fast a quench leaves far more dangling bonds than a real film has, and the composition may really crystallise or unmix.", "remarks": ["Some of these results are doubtful; see the notes after them."], "cell": "Number 5 of 5. One cell's values scatter about the glass's.", "atoms_in_the_cell": {"C": 50, "Si": 50}, "structure": {"method": "A learned potential's quench, last relaxed in r²SCAN+rVV10 by our DFT code.", "cubic_cell_side_angstrom": 10.519, "positions_angstrom": {"C": [[0.16, 6.3, 0.36], [8.58, 8.19, 0.12], [8.51, 0.6, 9.94], [3.06, 7.53, 1.19], [6.14, 1.71, 8.97], [7.02, 8.91, 8.22], [9.93, 5.83, 4.06], [2.59, 2.29, 5.47], [1.01, 9.43, 10.05], [10.29, 7.7, 7.74], [7.11, 4.53, 3.69], [6.09, 9.84, 0.97], [4.01, 0.39, 2.95], [1.94, 6.1, 6.04], [2.79, 8.55, 4.49], [5.44, 7.02, 10.03], [7.59, 4.94, 0.65], [9.08, 3.76, 6.01], [4.56, 7.6, 7.02], [7.92, 0.65, 6.66], [0.32, 8.31, 2.36], [2.11, 9.52, 7.21], [4.99, 4.57, 9.09], [2.37, 4.35, 0.24], [2.12, 5.2, 3.14], [3.98, 1.95, 0.57], [6.82, 1.81, 4.53], [1.86, 2.34, 2.74], [2.87, 10.25, 1.93], [4.85, 4.84, 1.7], [6.49, 3.78, 6.51], [0.68, 1.95, 0.14], [6.5, 7.25, 2.41], [0.11, 0.01, 4.66], [6.74, 2.21, 1.62], [8.11, 5.83, 8.53], [1.25, 2.61, 5.53], [2.36, 6.79, 8.89], [9.44, 2.58, 3.1], [4.57, 0.27, 6.29], [10.5, 1.11, 7.67], [2.8, 1.85, 8.52], [7.47, 6.76, 5.65], [6.02, 9.23, 4.67], [10.14, 8.41, 6.36], [0.48, 4.27, 8.34], [8.65, 3.83, 0.13], [4.68, 5.98, 4.51], [8.26, 10.15, 2.59], [4.15, 9.75, 9.34]], "Si": [[5.93, 3.47, 4.7], [6.36, 0.32, 5.56], [1.16, 6.0, 7.65], [8.52, 7.73, 8.73], [4.23, 6.48, 8.62], [3.93, 9.38, 7.48], [5.27, 0.97, 1.58], [4.21, 9.84, 4.54], [6.44, 6.24, 4.08], [7.86, 1.51, 2.99], [4.33, 1.13, 9.49], [5.73, 8.85, 9.84], [4.9, 6.76, 1.3], [7.76, 2.44, 6.06], [10.43, 8.22, 0.5], [3.89, 4.99, 3.28], [9.68, 9.31, 3.48], [8.94, 4.18, 4.14], [2.02, 6.21, 0.12], [9.13, 7.47, 5.0], [3.38, 2.12, 3.76], [5.47, 3.2, 7.9], [10.02, 3.11, 1.31], [7.82, 5.16, 6.74], [2.93, 9.26, 0.26], [3.51, 6.96, 5.53], [1.28, 9.17, 5.53], [2.22, 1.38, 1.25], [1.33, 8.42, 8.53], [6.56, 4.11, 1.96], [7.96, 9.88, 0.72], [1.7, 0.68, 7.73], [6.58, 5.53, 9.66], [9.65, 10.45, 6.34], [10.37, 0.63, 9.63], [7.51, 2.18, 10.37], [0.05, 3.05, 6.94], [1.61, 3.2, 9.49], [7.39, 0.27, 8.39], [10.1, 6.54, 2.3], [1.17, 5.57, 4.56], [0.48, 1.82, 3.94], [1.52, 4.02, 1.92], [2.2, 8.52, 2.64], [8.01, 6.75, 1.36], [6.31, 8.08, 6.43], [3.79, 1.98, 6.84], [4.13, 3.88, 0.25], [6.64, 9.07, 2.81], [9.63, 5.02, 9.52]]}}, "density": {"method": "It's an input.", "g_per_cm3": 2.86}, "pressure": {"method": "The static pressure at that density, in r²SCAN+rVV10 by our DFT code.", "known_error": "It was within 1.5 GPa of VASP's in 19 films. It depends on the quench, and isn't a prediction of a deposited film's stress.", "gpa": -9.3}, "thermal_conductivity": {"method": "Calculated by the harmonic theory of Allen and Feldman, in r²SCAN+rVV10 without spin, by our plane-wave PAW DFT code. That relaxed the cell's atoms again at its volume, to 0.003 eV/Å, and found its force constants by perturbation theory, at 500 eV and the k-point (¼, ¼, ¼). They were interpolated to 4×4×4 wavevectors, with the long-ranged forces of the Born charges. A mode's diffusivity sums its couplings to the others by the heat flux, and we gave that sum's delta function a Gaussian's standard deviation of 1.7 meV, which is four spacings of the lower half of the modes. The modes have Bose–Einstein statistics, and the structure is frozen at every temperature. Anharmonicity, the long free paths of sound waves, any electrons' heat and a film's interfaces are left out.", "known_error": "It failed its check, and can read far too low. For 17 films of silicon nitride, silicon and carbon at room temperature, it gave a median 0.7 of the measured value, and 0.4 to 1.0 for eight in ten. It told them apart no better than one constant does. Hydrogenated silicon came out at a third of the measured value, and a bulk diamond-like carbon at under a tenth. Three carbon films read 0.8 to 1.5 at room temperature, and 0.4 to 0.9 at 100 K.", "cautions": ["Some of these results are doubtful; see the notes after them."], "at_300_k_w_per_m_k": 1.55, "along_x_y_and_z_at_300_k_w_per_m_k": [1.61, 1.4, 1.64], "by_temperature_w_per_m_k": {"100 K": 0.599, "150 K": 0.975, "200 K": 1.24, "250 K": 1.42, "300 K": 1.55, "400 K": 1.71, "500 K": 1.79, "600 K": 1.84}, "notes_on_the_results": {"cautions": ["In this cell, halving or doubling the Gaussian changes the value at 300 K by 16%.", "In this cell, halving or doubling the Gaussian changes the value at 100 K by 31%."]}}, "dielectric_response": {"method": "Perturbation theory in r²SCAN+rVV10 by our DFT code, on a shifted 2×2×2 mesh, with the ions' part from the harmonic modes at Γ. One soft mode can dominate that part in a cell.", "known_error": "These weren't checked against measurements, and defect levels in a quenched cell's gap can inflate them. In 16 cells the electronic constant was a median 7% above that of a method in VASP, and the static one 11%.", "electronic_dielectric_constant": 8.42, "static_dielectric_constant": 12.9, "mean_born_charges_e": {"C": -2.63, "Si": 2.63}}, "notes_on_the_results": {"remarks": ["1 of the 6 melts ended with crystallites or stacked layers, and is left out."]}, "run_times": ["r²SCAN+rVV10 relaxation, perturbation theory with a field and Allen–Feldman sums in our DFT code (100 atoms): 637 s on 16 vCPUs (AMD EPYC)."]}